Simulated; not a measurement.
{"formula": "Fr3Au4", "space_group": "Cmcm", "property": "Mössbauer parameters", "of": {"nucleus": "197Au"}, "method": {"name": "r²SCAN", "program": "dft", "known_error": "Those of linear gold(I) were 11 to 38% too small, and those of square-planar gold(III) up to 1.9 mm/s off, most of all where the measured one is near zero."}, "notes": ["Spin–orbit coupling is left out, which can move the gradients at and beside Au. In our tests it moved some heavy elements' by next to nothing, and Bi's in Bi₂Se₃ by over half.", "The line was fitted to shifts from −1.47 to +2.45 mm/s, so one outside that range may be further off.", "The remaining notes are on the crystal's structure and ground state.", "Rough estimates, from structures that learned potentials relaxed, put some other structures of this formula higher, and DFT didn't calculate them.", "Nearly all the compounds of Fr from which the hull is built are copies of like elements' compounds, so a missing competing phase is likelier than usual."], "structure": {"cell": {"a": 5.193, "b": 12.592, "c": 15.069}, "sites": [["Fr", "4c", 0, 0.0492, 0.25], ["Fr", "8f", 0, 0.2587, 0.605], ["Au", "4a", 0, 0, 0], ["Au", "4c", 0, 0.374, 0.25], ["Au", "8f", 0, 0.4471, 0.0792]], "relaxed_in": "r²SCAN", "starting_structure": "a guess, made by putting other elements into another crystal's structure, with its cell estimated from like compounds, by learned potentials and a fit to DFT's volumes"}, "values": {"sites": {"Au1": {"isomer_shift_mm_per_s": null, "quadrupole_splitting_mm_per_s": -3.35, "Vzz_1e21_V_per_m2": -29.3, "asymmetry": 0.69, "Vzz_axis": "along a"}, "Au2": {"isomer_shift_mm_per_s": null, "quadrupole_splitting_mm_per_s": -5.02, "Vzz_1e21_V_per_m2": -47.0, "asymmetry": 0.18, "Vzz_axis": "along c"}, "Au3": {"isomer_shift_mm_per_s": null, "quadrupole_splitting_mm_per_s": 3.9, "Vzz_1e21_V_per_m2": 34.0, "asymmetry": 0.71, "Vzz_axis": "at 82° to its shortest bond (to Au)"}}}, "ground_state": {"method": "r²SCAN", "program": "dft", "energy_above_hull_meV_per_atom": 11, "magnetic_order": "none"}, "notes_on_the_results": {"notes": ["The parameters are for atoms at rest. Velocities are for the γ ray of 77.3 keV. The splitting has the sign of eQVzz, for the ground level's tabulated quadrupole moment Q of +547 mb (Stone, IAEA, INDC(NDS)-0833, 2021). A site's number counts its element's sites in the structure's order.", "At Au1 the isomer shift comes out as +4.29 mm/s.", "At Au2 the isomer shift comes out as +5.72 mm/s.", "At Au3 the isomer shift comes out as +4.32 mm/s.", "By Löwdin's projections in the DFT code, Au1's d orbitals hold 9.88 electrons, and dxy + dx²−y² − (dxz + dyz)/2 − dz² is +0.04, with z along the axis of Vzz; Au2's d orbitals hold 9.86 electrons, and dxy + dx²−y² − (dxz + dyz)/2 − dz² is +0.07, with z along the axis of Vzz; Au3's d orbitals hold 9.83 electrons, and dxy + dx²−y² − (dxz + dyz)/2 − dz² is −0.04, with z along the axis of Vzz. These counts move charge from anions to cations, so they compare only between sites with like neighbours, and to about 0.03 electron. A positive imbalance makes Vzz more positive, but uneven p orbitals, which aren't counted, often outweigh it.", "The isomer shift is against a source in Pt, from the density at the nucleus by a straight line that is fitted to the measured shifts of 12 sites. It misses those by nearly a fifth of their range, so the shift isn't given as a value."]}, "run_times": {"this_property": ["r²SCAN single point with electric field gradients (14 atoms, 432 k-points): 4.7 min on 4 vCPUs (Intel Xeon).", "r²SCAN single point with electric field gradients on a coarser k-mesh as a check (14 atoms, 192 k-points): 1.8 min on 4 vCPUs (Intel Xeon).", "r²SCAN single point (14 atoms, 192 k-points): 2.6 min on 16 vCPUs (Intel Xeon).", "Together these used 68 vCPU-minutes."]}}